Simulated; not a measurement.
{"formula": "C17H15NS", "space_group": "P2_1", "property": "refractive index and optical absorption", "method": {"name": "r²SCAN+rVV10 by independent particles, moved to HSE06's gap, without excitons, local fields, phonons or spin–orbit coupling", "program": "dft", "known_error": "In our tests on three crystals of molecules or rare-gas atoms the refractive index was 6 to 9% too high, partly because their relaxed cells are denser than the measured ones."}, "notes": ["Local fields, which are strong in a molecule or a molecular ion, would lower the index most along its bonds, and can halve the birefringence.", "The onsets rest on HSE06's gap, which is too narrow in such crystals, and leave out excitons, which lower a real edge and so take back much of that error, or reverse it. In our two tests, that gap lay 0.3 and 0.4 eV above the measured edge of absorption.", "Coordinates of k are in the reciprocal axes of the conventional cell.", "The remaining notes are on the crystal's structure and ground state.", "In a crystal of molecules, the gap in r²SCAN+rVV10 was typically 35 to 45% narrower than by G₀W₀ in our tests."], "structure": {"cell": {"a": 7.82, "b": 8.285, "c": 10.259, "beta": 100.28}, "sites": [["C", "2a", 0.0312, 0.0083, 0.1267], ["C", "2a", 0.0165, 0.9172, 0.454], ["C", "2a", 0.0166, 0.52, 0.1158], ["C", "2a", 0.0719, 0.5546, -0.0011], ["C", "2a", 0.094, 0.9945, 0.3568], ["C", "2a", 0.1177, 0.8799, 0.576], ["C", "2a", 0.1713, 0.3719, 0.5762], ["C", "2a", 0.2365, 0.6384, 0.0217], ["C", "2a", 0.2711, 0.0384, 0.3847], ["C", "2a", 0.2924, 0.922, 0.6041], ["C", "2a", 0.2995, 0.6606, 0.1585], ["C", "2a", 0.3343, 0.7006, 0.9311], ["C", "2a", 0.3551, 0.1368, 0.2908], ["C", "2a", 0.3674, 1, 0.5087], ["C", "2a", 0.456, 0.7387, 0.2055], ["C", "2a", 0.4884, 0.7808, 0.9778], ["C", "2a", 0.4498, 0.2984, 0.8862], ["H", "2a", 0.1029, 0.9592, 0.8743], ["H", "2a", 0.0586, 0.8159, 0.649], ["H", "2a", 0.1523, 0.9448, 0.1201], ["H", "2a", 0.191, 0.2676, 0.6428], ["H", "2a", 0.2189, 0.3392, 0.4862], ["H", "2a", 0.2496, 0.4709, 0.626], ["H", "2a", 0.2643, 0.2247, 0.2375], ["H", "2a", 0.2871, 0.6843, 0.8261], ["H", "2a", 0.3688, 0.8983, 0.7011], ["H", "2a", 0.4029, 0.0636, 0.2164], ["H", "2a", 0.3283, 0.3611, 0.8525], ["H", "2a", 0.4659, 0.2018, 0.3461], ["H", "2a", 0.5031, 0.0359, 0.5308], ["H", "2a", 0.5012, 0.7547, 0.3108], ["H", "2a", 0.4365, 0.3314, 0.0915], ["N", "2a", 0.0156, 0.5358, 0.7617], ["S", "2a", 0.1557, 0.584, 0.2541]], "relaxed_in": "r²SCAN+rVV10", "starting_structure": "a measured one from the Crystallography Open Database"}, "values": {"refractive_index_at_long_wavelengths": 1.89, "electronic_permittivity": 3.59, "refractive_index_at_589_nm": 1.99, "refractive_index_at_589_nm_by_polarisation": {"along b": 1.68, "at 3° from a": 1.97, "nearly perpendicular to the ab plane": 2.28}, "birefringence_at_long_wavelengths": 0.465, "birefringence_at_589_nm": 0.6, "abbe_number": 11, "onset_of_direct_absorption_at_1_per_μm_eV": 3.4, "onset_above_band_gap_eV": 0.0, "onset_of_direct_absorption_at_10_per_μm_eV": 3.45, "direct_absorption_at_589_nm_per_μm": 0, "efficiency_of_an_ideal_solar_cell_0.5_μm_thick_by_direct_absorption_percent": 1.6}, "ground_state": {"method": "r²SCAN+rVV10", "program": "dft", "energy_above_hull_meV_per_atom": 167, "magnetic_order": "none"}, "notes_on_the_results": {"notes": ["Every transition is moved up by 0.72 eV, which makes the least direct gap 3.40 eV, as in HSE06. That is also its band gap.", "The transition across r²SCAN+rVV10's least direct gap, at the zone-boundary point k = (0, 0, 0.5), is allowed: its Kane energy 2|p|²/m is 1.13 eV, as a mean over polarisations.", "Some polarisation reaches 1 per μm at 3.40 eV, and at 3.63 eV all of them do, a spread of 0.22 eV. The first polarisation lies perpendicular to the ab plane and the last at 5° from a, 86° apart.", "Up to 10 eV, the mean ε₂, smoothed by 0.1 eV, has peaks of 5.1 at 3.6 eV, 2.1 at 4.2 eV and 4.9 at 5.8 eV.", "The remaining notes are on the crystal's structure and ground state.", "Its volume ends 9% smaller than in the measured structure from which it began. The calculation leaves out thermal and zero-point expansion."]}, "run_times": {"this_property": ["HSE06 single point with band energies (68 atoms, 18 k-points, bands at 6 k-points): 41 s on 32 vCPUs (Intel Xeon).", "r²SCAN+rVV10 single point with independent-particle optics (68 atoms, 30 k-points, 255 bands, k·p interpolation between the k-points): 1.8 min on 16 vCPUs (Intel Xeon).", "r²SCAN+rVV10 single point with independent-particle optics (68 atoms, 30 k-points, 1 k-point for the optics, 94 empty bands): 30 s on 16 vCPUs (AMD EPYC).", "Together these used 58 vCPU-minutes."]}}